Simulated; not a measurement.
{"formula": "K2FeGeO4", "space_group": "I-4", "property": "refractive index and optical absorption", "method": {"name": "r²SCAN+U by independent particles, moved to HSE06's gap, without excitons, local fields, phonons or spin–orbit coupling", "program": "dft", "known_error": "We have no test on magnets, and in our tests on 54 other crystals with direct gaps over 1.2 eV, it missed the refractive index measured below the gap by 3% on average."}, "notes": ["In a magnet one shift for all transitions is crude, and those within an ion's own shell, which colour many such crystals, are missing.", "The onsets share the error of HSE06's gap. In our tests on 44 magnetic insulators of 3d metals, HSE06 missed the measured gap, mostly an edge of absorption, by 0.7 eV on average, and was usually too wide.", "The remaining notes are on the crystal's structure and ground state.", "In our tests on oxides, the gap in r²SCAN with a U missed measured ones by 0.5 eV on average, and was about as often too wide as too narrow.", "r²SCAN+U can choose the wrong magnetic order, or give one to a crystal that really has none."], "caution": "The crystal's structure or ground state is in some doubt; see the notes after the results.", "values": {"refractive_index_at_long_wavelengths": 1.74, "electronic_permittivity": 3.02, "refractive_index_at_589_nm": 1.77, "birefringence_at_long_wavelengths": 0.004, "birefringence_at_589_nm": 0.008, "abbe_number": 32, "onset_of_direct_absorption_at_1_per_μm_eV": 3.83, "onset_above_band_gap_eV": 1.02, "onset_of_direct_absorption_at_10_per_μm_eV": 5.51, "direct_absorption_at_589_nm_per_μm": 0, "efficiency_of_an_ideal_solar_cell_0.5_μm_thick_by_direct_absorption_percent": 0.4}, "structure": {"cell": {"a": 5.886, "c": 7.015}, "sites": [["K", "2a", 0, 0, 0], ["K", "2c", 0, 0.5, 0.25], ["Fe", "2b", 0, 0, 0.5], ["Ge", "2d", 0, 0.5, 0.75], ["O", "8g", 0.1277, 0.2866, 0.6094]], "relaxed_in": "r²SCAN+U (U = 2.5 eV on Fe)", "starting_structure": "a calculated one from the Alexandria database"}, "ground_state": {"method": "r²SCAN+U", "program": "dft", "energy_above_hull_meV_per_atom": 0, "magnetic_order": "antiferromagnetic"}, "notes_on_the_results": {"notes": ["Every transition is moved up by 0.57 eV, which makes the least direct gap 2.82 eV, as in HSE06. That is also its band gap, to within 0.02 eV.", "The transition across r²SCAN+U's least direct gap is forbidden or nearly so: its Kane energy 2|p|²/m is under 0.01 eV. The first transition at that point whose mean Kane energy is 1 eV or more lies 1.76 eV higher.", "Direct absorption that is under 1 per μm, but can still matter in a thick piece, begins at the least direct gap of 2.82 eV.", "Some polarisation reaches 1 per μm at 3.81 eV, and at 4.48 eV all of them do, a spread of 0.68 eV. By axis, it is first reached at 4.48 eV across c and 3.81 eV along c.", "Up to 10 eV, the mean ε₂, smoothed by 0.1 eV, has peaks of 0.40 at 4.3 eV, 2.2 at 6.6 eV, 2.9 at 7.9 eV and 2.4 at 8.8 eV.", "Sunlight (AM1.5G) offers 3.0 mA/cm² above the band gap of 2.81 eV, of which a film 500 nm thick on a mirror, with no reflection at its front, absorbs 0.2. With only the radiative loss of a perfect absorber with that gap, a film's efficiency would be 0.4%.", "The remaining notes are on the crystal's structure and ground state.", "The lowest calculated mixture of competing phases rests on the fitted energy of Fe, with which that metal's compounds are usually off by 0.1 eV for each of its atoms, and seldom by over 0.3. Alloys and other metal-rich compounds of Fe are left out in r²SCAN+U, and one of them might lower the mixture."]}, "run_times": {"this_property": ["HSE06 single point with band energies (32 atoms, 16 k-points, bands at 2 k-points, spin-polarised): 2.0 min on 16 vCPUs (Intel Xeon).", "r²SCAN+U single point with independent-particle optics (32 atoms, 128 k-points, 265 bands, k·p interpolation between the k-points, spin-polarised): 3.5 min on 16 vCPUs (Intel Xeon).", "r²SCAN+U single point with independent-particle optics (32 atoms, 128 k-points, 1 k-point for the optics, 67 empty bands, spin-polarised): 90 s on 16 vCPUs (Intel Xeon).", "Together these used 1.9 vCPU-hours."]}}